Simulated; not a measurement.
{"formula": "Sn2TeSe", "space_group": "Pmc2_1", "property": "spin–orbit splittings at the band edges", "method": {"name": "r²SCAN with spin–orbit coupling", "program": "dft", "known_error": "In our tests on 11 semiconductors with no atom heavier than tellurium, r²SCAN's split-off energies were typically 5% under the measured ones (in Carrier and Wei, arXiv:cond-mat/0403409), while its gaps are usually too narrow, and its spin splittings have had only one test against measurement (Sakano et al., arXiv:1205.3005)."}, "notes": ["The bands, and so the gap, were made self-consistent with spin–orbit coupling, with no atom moved.", "Coordinates of k are in the reciprocal axes of the conventional cell.", "The remaining notes are on the crystal's structure and ground state.", "Without spin–orbit coupling, a narrow gap in r²SCAN+rVV10 of a compound of Sb, Te, Hg or Tl can be too wide as well as too narrow."], "structure": {"cell": {"a": 4.263, "b": 4.725, "c": 11.865}, "sites": [["Sn", "2a", 0, 0.1106, 0], ["Sn", "2b", 0.5, 0.3228, 0.2365], ["Te", "2a", 0, 0.2458, 0.7535], ["Se", "2b", 0.5, 0.2617, 0.4652]], "relaxed_in": "r²SCAN+rVV10", "starting_structure": "a calculated one from the Open Quantum Materials Database"}, "values": {"r²SCAN_gap_without_the_coupling_eV": 0.67, "r²SCAN_gap_with_the_coupling_eV": 0.58, "valence_top_at": "near k = (0, 0.46, 0.02)", "conduction_bottom_at": "near k = (0.5, 0.12, 0)", "valence_spin_splitting_meV": 47, "valence_spin_splitting_coefficient_α_eV_Å": 0.44, "conduction_spin_splitting_meV": 120}, "ground_state": {"method": "r²SCAN+rVV10", "program": "dft", "energy_above_hull_meV_per_atom": 21, "magnetic_order": "none"}, "notes_on_the_results": {"notes": ["Without the coupling, neither edge is a threefold level that lies clear of the other bands, so no split-off energy is given.", "Spins at the valence edge: the band's two branches lie 47 meV apart. The edge lies 0.056 Å⁻¹ from the zone-boundary point k = (0, 0.5, 0), where time reversal makes them meet, and 22 meV higher than the band there. Near that point they part by 2αk, with a linear coefficient α of 0.44 eV Å along [0 1 0], 0.14 along [1 0 0], and next to nothing at right angles to both. The spins keep mostly to one axis, along [1 0 0]. Their component along it makes up 91% of their squared length, with each direction of k weighted by its splitting squared. Rashba's pattern makes up 21% of the spins' squared length, with the same weights.", "Spins at the conduction edge: the band's two branches lie 121 meV apart. The edge lies 0.166 Å⁻¹ from the zone-boundary point k = (0.5, 0, 0), where time reversal makes them meet, and 134 meV lower than the band there. That is more than the splitting, so the edge has been moved by something else, and no linear coefficient describes it. Close to that point the band's branches part by 2αk, with α of 0.40 eV Å along [1 0 0], 0.13 along [0 1 0], and next to nothing at right angles to both, which doesn't count as the edge's."]}, "run_times": {"this_property": ["r²SCAN single point, 2 runs (8 atoms): 11 s (40 k-points) and 18 s (168 k-points) on 4 vCPUs (AMD EPYC).", "r²SCAN single point with band energies (8 atoms, 100 k-points, bands at 130 k-points): 13 s on 16 vCPUs (AMD EPYC).", "r²SCAN single point with band energies (8 atoms, 100 k-points, bands at 16 k-points): 18 s on 4 vCPUs (AMD EPYC).", "r²SCAN+SOC single point with band energies (8 atoms, 72 k-points, with a search for the band edges over many further k-points): 41 s on 16 vCPUs (AMD EPYC).", "Together these used 18 vCPU-minutes."]}}